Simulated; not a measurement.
{"formula": "Cs6OS2", "space_group": "P2_1/c", "property": "band gap", "method": {"name": "HSE06, without phonons or spin–orbit coupling, but for the values that name the coupling", "program": "dft", "known_error": "In our tests on 150 semiconductors to which it gave 1 to 4 eV, HSE06 missed the measured gap by 0.3 eV on average, and was up to about 1 eV too narrow in ionic ones."}, "notes": ["HSE06's band edges were sought on its k-mesh, at points where the ground state's bands lie at or near their edges, and where its own levels pointed to a narrower gap. So a place that symmetry doesn't fix is usually taken from those bands, and is only rough.", "Coordinates of k are in the reciprocal axes of the conventional cell."], "caution": "The crystal's structure or ground state is in some doubt; see the notes after the results.", "structure": {"cell": {"a": 7.678, "b": 7.801, "c": 13.308, "beta": 125.03}, "sites": [["Cs", "4e", 0.1837, 0.0077, 0.2471], ["Cs", "4e", 0.2348, 0.7103, 0.032], ["Cs", "4e", 0.3256, 0.2031, 0.0364], ["O", "2a", 0, 0, 0], ["S", "4e", 0.2611, 0.0468, 0.7505]], "relaxed_in": "r²SCAN+rVV10", "starting_structure": "a calculated one from the Alexandria database"}, "values": {"band_gap_eV": 2.93, "gap_type": "indirect, but nearly direct", "valence_top_at": "near k = (0, 0.2, 0)", "conduction_bottom_at": "Γ", "least_direct_gap_eV": 2.94, "least_direct_gap_at": "Γ", "band_gap_with_spin_orbit_eV": 2.93}, "ground_state": {"method": "r²SCAN+rVV10", "program": "dft", "energy_above_hull_meV_per_atom": 6, "band_gap_eV": 2.46, "magnetic_order": "none"}, "notes_on_the_results": {"notes": ["At their nearest, the two edges' k-points lie 0.16 Å⁻¹ apart.", "Spin–orbit coupling doesn't change the gap in r²SCAN on this structure, and so is taken not to change HSE06's.", "The remaining notes are on the crystal's structure and ground state.", "The crystal's relaxation moved far from the starting structure."]}, "run_times": {"this_property": ["HSE06 single point with band energies (18 atoms, 18 k-points, bands at 8 k-points): 24 s on 32 vCPUs (Intel Xeon).", "r²SCAN single point (18 atoms, 18 k-points): 13 s on 4 vCPUs (Intel Xeon).", "r²SCAN single point (18 atoms, 75 k-points): 6 s on 16 vCPUs (AMD EPYC).", "r²SCAN single point with band energies, 2 runs (18 atoms, 18 k-points): 5 s (bands at 14 k-points) and 22 s (bands at 69 k-points) on 16 vCPUs.", "r²SCAN single point with band energies (18 atoms, 18 k-points, bands at 8 k-points): 23 s on 4 vCPUs (Intel Xeon).", "r²SCAN+SOC single point with band energies (18 atoms, 18 k-points, with a search for the band edges over many further k-points): 34 s on 16 vCPUs (Intel Xeon).", "Together these used 33 vCPU-minutes.", "Of these, the runs added for a study of the band edges with spin–orbit coupling (methods run: r²SCAN, r²SCAN+SOC) used 20 vCPU-minutes.", "A calculation may also rest on runs that weren't added for it."]}}